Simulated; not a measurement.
{"formula": "Y2ScAu3", "space_group": "P4/mmm", "property": "Bader charges", "method": {"name": "r²SCAN, with Bader's analysis of the density", "program": "our DFT code", "known_error": "In our tests on over 100 crystals, our DFT code's and VASP's mean charges of an element differed by 0.01 e in the median, and by about 0.3 e at most, in perchlorates, where our DFT code's match a calculation with all the electrons."}, "notes": ["A Bader charge is not an oxidation state: in a salt it's usually smaller, and in an alloy it also counts how the atoms share the space.", "Our own script averages the atoms' charges, and gives any maximum of the density on a bond between two like atoms of a non-metal or metalloid to those atoms.", "Electrons between the atoms, as in an electride, count as an atom's unless the density has a maximum there.", "The values leave out spin–orbit coupling."], "structure": {"cell": {"a": 3.517, "c": 10.558}, "sites": [["Y", "2g", 0, 0, 0.3269], ["Sc", "1a", 0, 0, 0], ["Au", "1d", 0.5, 0.5, 0.5], ["Au", "2h", 0.5, 0.5, 0.1482]], "relaxed_in": "r²SCAN", "starting_structure": "a calculated one from the Alexandria database"}, "values": {"mean_charges_e": {"Y": 1.73, "Sc": 1.66, "Au": -1.71}, "mean_basin_volumes_Å3": {"Y": 15.5, "Sc": 11.2, "Au": 29.5}}, "ground_state": {"method": "r²SCAN", "program": "our DFT code", "energy_above_hull_meV_per_atom": 38, "magnetic_order": "none"}, "run_times": {"this_property": ["Our DFT code, r²SCAN single point with Bader charges (6 atoms, 726 k-points): 15 s on 4 vCPUs (AMD EPYC)."]}}